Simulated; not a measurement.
{"formula": "MnNiGa2", "space_group": "P4/mmm", "property": "relaxed structure and formation energy", "method": {"name": "r²SCAN", "program": "dft", "known_error": "On magnetic metals in our tests, it missed measured formation enthalpies by 0.08 eV per atom and volumes by 2% on average. Its competing phases and elements may have used any of our builds. Put on one zero, their energies agreed within 0.13 meV per atom in nine of ten, but about one magnetic run in fifty ended in another state."}, "notes": ["A learned potential took the relaxation's first steps, and DFT finished it. No distortion of lower symmetry was looked for, except any that an order of spins or orbitals brings, so the crystal may be unstable against one.", "The hull is built from a list of measured and predicted phases of these elements, in the same method. Most of those were relaxed by a learned potential and then loosely by DFT, which in a few left the potential's cell as it was.", "In our tests the cohesive energies of 22 transition metals missed by 0.4 eV per atom on average, and a compound carries its elements' errors in proportion.", "The states at the Fermi level are averaged over about 0.1 eV.", "The formation energy is relative to antiferromagnetic δ-Mn (lower in r²SCAN than its usual form), ferromagnetic fcc Ni and α-Ga.", "r²SCAN can give a metal moments that are too large, or that the real one lacks, and can choose the wrong order."], "values": {"formation_energy_eV_per_atom": -0.286, "energy_above_hull_meV_per_atom": 62, "cohesive_energy_eV_per_atom": 3.68, "band_gap_eV": 0.0, "states_at_fermi_level_per_eV_per_atom": 0.44, "unenhanced_sommerfeld_coefficient_mJ_per_K2_per_mol_of_atoms": 1.04, "density_g_per_cm3": 8.14, "volume_Å3_per_atom": 12.91, "magnetic_order": "ferromagnetic", "kind_of_order_is_decided_in_this_method": true, "net_moment_μB_per_formula_unit": 3.05, "dimensions_of_bonding": 3, "is_polar": false, "nearest_neighbours_Å": {"Ni–Ga": 2.5, "Mn–Ga": 2.67}, "neighbours": {"Mn": "8 Ga at 2.67 Å and 4 Mn at 2.78 Å [cuboctahedron]", "Ni": "8 Ga at 2.50 Å and 4 Ni at 2.78 Å [distorted cuboctahedron]", "Ga": "4 Ni at 2.50 Å, 4 Mn at 2.67 Å and 4 Ga at 2.78 Å"}, "shortest_distances_of_other_pairs_Å": {"Mn–Ni": 3.35}, "lowest_mixture_of_other_formulas": [{"formula": "Ni2Ga3", "space_group": "P-3m1", "share_of_atoms": 0.417, "formation_energy_eV_per_atom": -0.426, "structure_is_from": "the Materials Project"}, {"formula": "MnGa", "space_group": "P4/mmm", "share_of_atoms": 0.333, "formation_energy_eV_per_atom": -0.236, "structure_is_from": "the Materials Project"}, {"formula": "MnNiGa", "space_group": "P6_3/mmc", "share_of_atoms": 0.25, "formation_energy_eV_per_atom": -0.367, "structure_is_from": "the Materials Project"}], "energy_above_that_mixture_meV_per_atom": 62}, "structure": {"cell": {"a": 2.775, "c": 6.706}, "sites": [["Mn", "1a", 0, 0, 0], ["Ni", "1b", 0, 0, 0.5], ["Ga", "2h", 0.5, 0.5, 0.2693]], "relaxed_in": "r²SCAN", "before_relaxation": {"source": "a calculated one from the Alexandria database", "space_group": "P4/mmm", "cell": {"a": 2.749, "c": 6.821}, "sites": [["Mn", "1a", 0, 0, 0], ["Ni", "1b", 0, 0, 0.5], ["Ga", "2h", 0.5, 0.5, 0.2602]]}}, "notes_on_the_results": {"notes": ["Learned potentials relaxed some other structures of this formula and put them higher, and DFT didn't calculate them. The nearest is in space group Fm-3m, and is estimated to lie about 60 meV per atom higher.", "The relaxed crystal is itself among the listed phases, one built by analogy with a form of MnNiAl₂."]}, "run_times": {"relaxation_and_ground_state": ["The learned potential PET-OMat, first guess at the structure, which DFT may not use (4 atoms): 8 s on 4 vCPUs (Intel Xeon).", "r²SCAN single point, 10 runs (spin-polarised): from 7 s (4 atoms, 192 k-points) to 17 s (8 atoms, 800 k-points) on 4 vCPUs (AMD EPYC), summing to 1.9 min.", "r²SCAN single point, 3 runs (spin-polarised): from 11 s (16 atoms, 216 k-points, light settings) to 16 s (8 atoms, 2,028 k-points) on 16 vCPUs (AMD EPYC), summing to 41 s.", "r²SCAN relaxation (4 atoms, 726 k-points, spin-polarised, 6 steps): 18 s on 4 vCPUs (AMD EPYC).", "r²SCAN relaxation, 6 runs (spin-polarised): from 5 s (8 atoms, 400 k-points, 2 steps) to 33 s (8 atoms, 2,028 k-points, 6 steps) on 16 vCPUs (AMD EPYC), summing to 1.8 min.", "r²SCAN single point with band energies (4 atoms, 4,056 k-points, bands at 355 k-points, spin-polarised): 10 s on 16 vCPUs (AMD EPYC).", "Together these used 51 vCPU-minutes."]}}